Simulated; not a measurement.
{"film": "amorphous In–Ga oxide (In:Ga = 3:1)", "defect": "an oxygen vacancy", "method": "Plane-wave PAW DFT in VASP 6.6.1, with the potentials In_d, Ga_d_GW, Zn, O and H, at 450 eV, in a periodic amorphous cell of about 72 metal atoms, made self-consistent at the one k-point (¼, ¼, ¼). Each run begins with a rough one in PBEsol, which in a charged cell gives a BRMIX warning, as it starts from neutral atoms. Every run is a single point at a structure that r²SCAN relaxed in our DFT code, in a cell that a learned potential had quenched. A defect's structure is a minimum from a search about one site. It needn't be the lowest there, nor its charge the stable one. The cell has one defect for about 100 O, and a uniform background cancels any charge. Its O are matched to the perfect film's by the least movement, which also names any vacant site, and a distance from the defect is from the nearest of that site and its H. r²SCAN and LAK are meta-GGAs, and HSE06 is a screened hybrid. A quadrupole coupling, as NMR sees it, is C_Q = eQV_zz/h, where V_zz is the largest principal value in size of the electric field gradient at the nucleus, with the atoms at rest and no spin. η is that tensor's asymmetry, from 0 to 1, and near 1 the sign of C_Q means little. Q is 2.85783 for ²H, −25.58 for ¹⁷O, 772 for ¹¹⁵In, 107 for ⁷¹Ga and 122 for ⁶⁷Zn, in mb (Pyykkö, Mol. Phys. 116, 1328, 2018), the last good to 8%. The cores are frozen, so their polarisation is left out. The atoms described are any H, any hydroxyl's O, the nearest metal to any H on metal and, where electrons are trapped, the nearby metal or pair of metals whose spheres gain most s electrons in r²SCAN. Beside an H, those must also match the metals that hold the electrons in our DFT code. If that leaves no O or no metal, the most changed one is added, which is that within 4 Å whose 1s level the defect moves most, up or down. In, Ga and Zn count as bonded to O within 2.65, 2.35 and 2.5 Å, and to H within 2.45, 2.2 and 2.25, and H to O within 1.3.", "film's_making": "The film is modelled by 8 cubic, periodic and stoichiometric cells of 180 atoms, with no surface and no hydrogen of their own. A learned potential cooled each from a melt, at 10 K/ps from 1,900 to 700 K, at no pressure. r²SCAN relaxed the cells to zero pressure, though a cube keeps a shear stress of about 1 GPa, and aged them: it put a vacancy (neutral, and +2) or a proton at each O, or a hydride beside each metal atom, relaxed, undid that and relaxed again, and kept any form that was over 0.04 eV lower with no O–O or metal–metal bond. A wider search can still find lower ones. A sputtered or ALD film isn't made so, and its structure may differ.", "known_errors": "Against PySCF's r²SCAN with all electrons in 11 small molecules, the gradients at In, Ga and Zn were on average 10 to 12% too small with the usual potentials, and 2 to 4% with semicore ones, which free the next s and p shells. With either they were about 4% too small at O, and 3% too large at H. In four cells of amorphous InGaZnO₄, semicore potentials raised In's by 10%, Ga's by 9% and Zn's by 4%. No value here is corrected for that. In five defects' cells with the usual potentials, a cutoff of 600 eV or four k-points moved an element's in r²SCAN by under 1% on average. No larger cell was tried, and no second code has repeated a film.", "lab_check": "Against seven measured couplings of Zn, Ga and O in crystalline oxides and hydroxides, r²SCAN's median miss was 20%, which misses our bar of 15%, LAK's 20% and HSE06's 18%. r²SCAN's were 20 to 26% too small at three Ga, 43% at the one Zn, and up to 17% too large at three O. With semicore potentials, which we tried afterwards, its median miss was 18%. We found none at In or H, or in a film.", "series": "Quadrupole couplings: oxygen vacancies in amorphous In–Ga oxide (In:Ga = 3:1)", "cell": {"name": "cell 1, site 102", "atoms_with_no_defect": "In54 Ga18 O108", "side_Å": 13.27, "film's_density_g/cm³": 6.51}, "charge": "+2", "metals_about_the_vacant_site_in_the_perfect_film": "In2Ga2", "atoms_within_4_Å_of_the_defect_or_described_below,_by_their_numbers_in_this_cell,_xyz_in_Å": "the vacant site: 0.00 0.00 0.00; O 111: -0.61 -0.68 1.85; In 53: -2.08 0.43 0.58; Ga 61: -0.65 -1.51 -1.74; In 32: 0.45 1.86 -1.62; Ga 57: 1.20 -1.01 2.05; O 118: -0.19 0.08 -2.57; O 81: 1.48 2.14 0.27; O 73: -1.36 2.17 -0.58; O 92: -2.33 -1.03 -0.99; O 123: -0.11 -2.76 -0.55; O 158: 2.64 -0.45 1.06; O 164: 2.15 -1.85 -1.58; Ga 56: 3.12 1.32 0.59; O 168: -2.05 1.80 2.17; In 50: -0.89 3.38 1.19; O 156: 1.64 -2.86 1.82; In 20: -0.56 1.11 3.57; O 169: 1.28 0.01 3.59; O 101: -3.28 -1.07 1.71; In 48: 3.24 -2.29 0.18", "about_this_form": ["The film doesn't go back once this defect is undone, so its changes include a lasting rearrangement."], "nuclei": [{"nucleus": "¹⁷O of atom 156", "is": "the most changed O within 4 Å", "neighbours_(and_how_many_O_each_metal_has)": "Ga at 1.91 Å (4 O), In at 2.18 Å (5 O), In at 2.29 Å (6 O), In at 2.36 Å (6 O)", "from_the_defect_Å": 3.76, "in_the_perfect_film": "In at 2.09 Å (6 O), In at 2.12 Å (6 O), In at 2.18 Å (6 O), In at 2.31 Å (5 O)", "moved_from_there_Å": 1.04, "in_the_perfect_film_in_r²SCAN": {"C_Q_MHz": 2.26, "η": 0.94}, "C_Q_MHz": {"r²SCAN": 2.63, "LAK": 2.47, "HSE06": 2.72}, "η": {"r²SCAN": 0.68, "LAK": 0.73, "HSE06": 0.63}}, {"nucleus": "¹¹⁵In of atom 48", "is": "the most changed metal within 4 Å", "neighbours": "O at 2.12, 2.12, 2.14, 2.16, 2.29 and 2.36 Å; nearest metal Ga at 3.05 Å", "from_the_defect_Å": 3.98, "in_the_perfect_film": "O at 2.12, 2.14, 2.17, 2.18, 2.18 and 2.23 Å; nearest metal In at 3.11 Å", "moved_from_there_Å": 0.2, "in_the_perfect_film_in_r²SCAN": {"C_Q_MHz": -31, "η": 0.29}, "C_Q_MHz": {"r²SCAN": -164, "LAK": -163, "HSE06": -173}, "η": {"r²SCAN": 0.88, "LAK": 0.88, "HSE06": 0.88}}], "other_atoms_within_4_Å": {"columns": "the atom (and its neighbours), its distance from the defect in Å, C_Q in MHz in the perfect film in r²SCAN, the same here in r²SCAN, LAK and HSE06, and η here in r²SCAN", "rows": ["O 111 (In3Ga, was In2Ga) 2.06 5.08 3.50 3.38 3.61 0.55", "In 53 (6 O) 2.21 173 -177 -175 -186 0.87", "Ga 61 (4 O, was 5 O) 2.39 24.3 34.2 34.2 35.2 0.64", "In 32 (5 O, was 6 O) 2.51 289 302 297 317 0.78", "Ga 57 (4 O) 2.58 19.0 22.5 22.4 23.3 0.63", "O 118 (In2Ga) 2.58 3.83 5.03 4.76 5.22 0.10", "O 81 (In2Ga) 2.61 4.27 4.10 3.87 4.28 0.52", "O 73 (In4) 2.63 0.91 -1.47 -1.44 -1.52 0.69", "O 92 (In3Ga) 2.73 -2.03 2.31 2.17 2.38 0.88", "O 123 (In2Ga, was In3Ga) 2.82 3.60 -5.16 -4.84 -5.38 0.70", "O 158 (InGa2) 2.88 4.52 4.91 4.53 5.18 0.45", "O 164 (In3) 3.25 -3.90 3.91 3.63 4.11 0.64", "Ga 56 (5 O, was 4 O) 3.44 13.6 -12.2 -12.3 -12.6 0.96", "O 168 (In4) 3.48 -1.27 -1.85 -1.77 -1.93 0.78", "In 50 (5 O) 3.69 222 183 182 193 0.90", "In 20 (6 O) 3.78 -99 167 168 175 0.61", "O 169 (In2Ga) 3.81 6.09 4.48 4.09 4.74 0.08", "O 101 (In4) 3.85 1.53 -1.49 -1.34 -1.62 0.73"]}, "run_times": ["r²SCAN ground state, with core levels and field gradients, in VASP, 2 runs (179 to 180 atoms): 640 to 1,002 s each on 16 vCPUs (Intel Xeon).", "LAK ground state, with core levels and field gradients, in VASP (179 atoms): 865 s on 16 vCPUs (Intel Xeon).", "HSE06 ground state, with core levels and field gradients, in VASP (179 atoms): 6,987 s on 16 vCPUs (AMD EPYC)."]}